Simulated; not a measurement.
{"material": "amorphous Zn₅₀Mg₂₉Ge₁₆Sn₅ oxide", "family": "amorphous oxide semiconductors", "design": {"base": "Zn", "second": "Mg", "second_percent": 29, "third": "Ge", "third_percent": 16, "fourth": "Sn", "fourth_percent": 5}, "nominal_atomic_percent": {"Ge": 7.24, "Mg": 13.12, "O": 54.75, "Sn": 2.26, "Zn": 22.62}, "method": "One cell of this glass, which learned potentials quenched from the melt and DFT then relaxed. One cell's values scatter about the glass's. Springs kept the hot anions from pairing. So fast a quench leaves more disorder than a real glass has, and the composition may really crystallise or unmix. VASP then calculated the cells in r²SCAN+rVV10 at one k-point, without spin. A cell counts as relaxed if no force is over 0.15 eV/Å. A learned potential proposes how the ions follow a strain or a field, and directions in which it slides are pinned. That can leave one cell's modulus a fifth too high. The moduli are Voigt's averages, an upper bound. Neighbours are counted within 1.32 times the cation's usual distance to its three nearest anions, and their means are over the cations. The mean bond length averages each kind of bond's median. The formation energy is from the elements' crystals and molecules, whose runs had their own cutoff and k-meshes, with no correction. The electrons' responses are plain r²SCAN's. The spectrum is of independent electrons on a finer mesh, with the empty bands raised by HSE06's shift. Tauc's line is fitted where α is 30,000 to 200,000 per cm, and no gap is given where it ends well below the cells' lowest transitions. The index is at 633 nm, from ε∞ in a finite field, with that spectrum's dispersion.", "check_against_measurements": {"summary": "Against measurements on dense films and bulk glasses of oxides and oxynitrides, this method's mean error, and its root-mean-square error in a change, were: density 1% low and 5% (45 cases); Young's modulus 18% low and 21% (29 cases); index 1% high and 3% (34 cases); dielectric constant κ 3% low and 37% (76 cases); Tauc gap 13% low and 23% (31 cases, and 1 with no value). Over amorphous materials of all sorts, they were 1% high and 2% for 50 bond lengths, and 1% high and 13% for 53 coordination numbers. No formation energy or thermal conductivity was compared.", "properties": {"density": {"bar": "met", "least_change_taken_as_resolved": "12%"}, "Young's modulus": {"bar": "missed, with an error in a change of 21% (23% among films), against a bar of 11% and 64% for predicting no change", "least_change_taken_as_resolved": "26%"}, "refractive index": {"bar": "missed, with an error in a change of 4.1% among films, against a bar of 3.5% and 19% for predicting no change", "least_change_taken_as_resolved": "7%"}, "dielectric constant κ": {"bar": "missed, with an error in a change of 37% (45% among films), against a bar of 15% and 90% for predicting no change", "least_change_taken_as_resolved": "57%"}, "mean bond length": {"bar": "missed, with an error in a change of 2.7% among films, against a bar of 2% and 22% for predicting no change", "least_change_taken_as_resolved": "4%"}, "mean coordination number": {"bar": "missed, with an error in a change of 13% (15% among films), against a bar of 10% and 69% for predicting no change", "least_change_taken_as_resolved": "17%"}}}, "atoms_in_the_cell": {"Ge": 7, "Mg": 13, "O": 53, "Sn": 2, "Zn": 22}, "density_g_per_cm3": 4.719, "youngs_modulus_gpa": 88.191, "mean_coordination": 4.477, "mean_bond_length_angstrom": 1.98, "formation_energy_ev_per_atom": -1.985, "bulk_modulus_gpa": 104.198, "shear_modulus_gpa": 32.448, "failures": [], "structure_from_the_learned_potential": {"cubic_cell_side_angstrom": 10.584, "positions_angstrom": {"Ge": [[6.856, 3.454, 9.462], [4.049, 6.666, 8.388], [2.037, 4.53, 9.029], [2.456, 0.921, 2.93], [5.965, 7.995, 6.029], [7.753, 10.313, 3.067], [2.062, 0.94, 7.912]], "Mg": [[4.279, 2.754, 10.501], [7.235, 0.242, 6.511], [3.669, 6.043, 5.466], [9.057, 3.088, 6.756], [1.664, 3.137, 5.43], [8.8, 5.23, 1.769], [3.865, 6.191, 0.962], [0.008, 9.92, 3.018], [1.551, 1.637, 0.198], [9.283, 7.707, 3.754], [0.973, 4.736, 1.22], [5.203, 8.903, 1.25], [9.389, 0.669, 8.612]], "O": [[10.388, 2.865, 5.289], [1.339, 0.127, 1.671], [10.493, 4.907, 2.895], [5.21, 7.795, 4.464], [6.259, 2.202, 0.052], [2.573, 2.23, 6.852], [1.915, 5.076, 5.372], [5.746, 1.688, 6.049], [8.783, 9.035, 2.382], [7.616, 7.434, 6.052], [4.774, 4.255, 1.23], [0.731, 1.027, 9.032], [5.681, 7.041, 1.628], [2.421, 7.616, 4.823], [0.461, 4.388, 8.184], [8.4, 3.021, 8.697], [5.739, 9.532, 10.015], [9.978, 5.516, 0.235], [8.309, 3.365, 2.264], [5.357, 3.522, 8.587], [3.816, 10.455, 3.448], [8.788, 0.487, 0.007], [10.134, 6.472, 5.181], [3.187, 8.173, 8.566], [2.591, 3.0, 9.584], [0.538, 7.849, 2.768], [4.957, 6.377, 9.78], [5.782, 9.386, 7.076], [8.139, 7.686, 10.144], [3.37, 8.183, 1.585], [2.577, 5.326, 2.516], [2.62, 2.491, 3.902], [7.974, 6.252, 3.286], [1.639, 9.983, 7.131], [7.867, 3.991, 5.502], [4.968, 6.72, 6.855], [1.266, 0.306, 4.241], [9.125, 0.882, 3.157], [7.352, 4.697, 0.002], [6.971, 10.217, 4.618], [8.931, 1.199, 6.724], [9.956, 9.275, 5.002], [0.362, 8.616, 10.294], [8.429, 9.657, 7.888], [0.179, 2.93, 0.637], [3.668, 0.769, 8.71], [10.572, 7.352, 7.807], [2.172, 5.598, 10.403], [6.399, 10.411, 1.97], [3.155, 1.989, 1.517], [5.516, 2.507, 3.337], [4.871, 4.908, 4.314], [2.982, 5.4, 7.772]], "Sn": [[1.154, 6.196, 3.825], [3.84, 3.7, 2.902]], "Zn": [[5.287, 0.775, 4.298], [6.488, 3.273, 1.781], [6.696, 6.508, 0.104], [1.588, 8.576, 1.158], [6.047, 6.328, 3.334], [9.357, 3.535, 3.874], [4.51, 2.201, 7.413], [0.605, 5.826, 6.749], [8.258, 5.783, 5.196], [9.811, 3.897, 9.773], [6.128, 3.391, 5.032], [3.572, 8.509, 3.511], [4.442, 9.639, 8.568], [9.329, 8.431, 6.663], [9.327, 1.891, 1.39], [1.28, 8.653, 8.553], [7.165, 8.805, 8.929], [10.039, 0.863, 5.181], [9.939, 6.935, 9.615], [6.849, 0.391, 0.144], [1.389, 9.227, 5.358], [9.183, 9.171, 0.416]]}}, "structure_relaxed_by_dft": {"cubic_cell_side_angstrom": 10.562, "positions_angstrom": {"Ge": [[6.832, 3.461, 9.44], [4.045, 6.649, 8.378], [2.026, 4.51, 8.985], [2.45, 0.921, 2.918], [5.954, 7.997, 6.008], [7.732, 10.291, 3.068], [2.062, 0.952, 7.898]], "Mg": [[4.259, 2.748, 10.48], [7.221, 0.248, 6.503], [3.646, 6.013, 5.491], [9.041, 3.082, 6.746], [1.656, 3.129, 5.414], [8.79, 5.207, 1.764], [3.865, 6.182, 0.96], [0.007, 9.896, 3.014], [1.544, 1.617, 0.198], [9.263, 7.692, 3.743], [0.987, 4.723, 1.213], [5.193, 8.885, 1.253], [9.365, 0.666, 8.602]], "O": [[10.365, 2.85, 5.285], [1.324, 0.118, 1.658], [10.479, 4.881, 2.886], [5.204, 7.792, 4.443], [6.231, 2.202, 0.041], [2.573, 2.236, 6.828], [1.903, 5.057, 5.352], [5.744, 1.68, 6.053], [8.764, 9.015, 2.374], [7.606, 7.423, 6.039], [4.763, 4.248, 1.226], [0.72, 1.012, 9.016], [5.667, 7.029, 1.636], [2.42, 7.592, 4.828], [0.444, 4.372, 8.149], [8.377, 3.018, 8.674], [5.727, 9.501, 10.001], [9.975, 5.505, 0.241], [8.291, 3.351, 2.255], [5.327, 3.551, 8.57], [3.809, 10.428, 3.438], [8.764, 0.493, 0.002], [10.109, 6.471, 5.159], [3.168, 8.149, 8.556], [2.575, 2.977, 9.547], [0.535, 7.839, 2.759], [4.966, 6.368, 9.768], [5.773, 9.383, 7.069], [8.134, 7.663, 10.114], [3.366, 8.165, 1.576], [2.577, 5.327, 2.499], [2.61, 2.493, 3.888], [7.963, 6.232, 3.274], [1.66, 9.971, 7.106], [7.855, 3.982, 5.495], [4.966, 6.718, 6.842], [1.263, 0.306, 4.229], [9.107, 0.88, 3.158], [7.356, 4.688, 0.012], [6.955, 10.176, 4.626], [8.913, 1.195, 6.723], [9.935, 9.265, 4.986], [0.361, 8.608, 10.263], [8.41, 9.638, 7.883], [0.187, 2.921, 0.637], [3.658, 0.777, 8.718], [10.556, 7.335, 7.783], [2.186, 5.576, 10.364], [6.376, 10.395, 1.973], [3.142, 1.978, 1.499], [5.5, 2.502, 3.337], [4.85, 4.902, 4.324], [2.986, 5.377, 7.733]], "Sn": [[1.152, 6.183, 3.81], [3.835, 3.703, 2.903]], "Zn": [[5.271, 0.769, 4.302], [6.473, 3.261, 1.779], [6.7, 6.499, 0.124], [1.591, 8.573, 1.145], [6.036, 6.311, 3.338], [9.332, 3.52, 3.867], [4.501, 2.217, 7.402], [0.603, 5.817, 6.722], [8.235, 5.773, 5.193], [9.779, 3.887, 9.758], [6.118, 3.383, 5.025], [3.561, 8.48, 3.505], [4.422, 9.621, 8.556], [9.31, 8.422, 6.655], [9.311, 1.879, 1.385], [1.268, 8.654, 8.523], [7.137, 8.765, 8.898], [10.024, 0.848, 5.183], [9.937, 6.915, 9.592], [6.824, 0.394, 0.139], [1.397, 9.207, 5.342], [9.161, 9.153, 0.411]]}}, "run_times": ["melt and quench on the learned potential PET-MAD-S 1.6 (with VASP's single points, to correct its pressure), 6 runs (97 to 102 atoms): 1,972 to 5,043 s each on 16 vCPUs (AMD EPYC, Intel Xeon).", "r²SCAN+rVV10 relaxation in VASP, 6 runs (97 to 102 atoms): 547 to 1,089 s each on 16 vCPUs (AMD EPYC, Intel Xeon).", "r²SCAN response to a field in VASP, 4 runs (97 to 102 atoms): 1,109 to 3,006 s each on 16 vCPUs (AMD EPYC, Intel Xeon).", "r²SCAN+rVV10 force constants in VASP, 4 runs (97 to 102 atoms): 1,483 to 1,886 s each on 16 vCPUs (AMD EPYC, Intel Xeon).", "r²SCAN+rVV10 elastic constants in VASP, 6 runs (97 to 102 atoms): 2,051 to 2,689 s each on 16 vCPUs (AMD EPYC, Intel Xeon).", "HSE06 levels in VASP, 4 runs (97 to 102 atoms): 201 to 311 s each on 16 vCPUs (AMD EPYC, Intel Xeon).", "r²SCAN optical spectrum in VASP, 4 runs (97 to 102 atoms): 1,730 to 2,908 s each on 16 vCPUs (AMD EPYC)."]}